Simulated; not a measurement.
{"material": "amorphous SiO₂/largely crystalline HfO₂ with an oxide layer of 75% Zr and 25% Ce", "family": "dipole layers between amorphous silica and largely crystalline hafnia", "design": {"dopant": "Ce", "codopant": "Zr", "share": 75}, "added_cations_1e14_per_cm2": {"Ce": 1.81, "Zr": 5.44}, "method": "Learned potentials made this structure. NEP89 quenched the two films, and PET-MAD relaxed them, and then, with every mass set to 25 u, melted the middle of the stack at 5000 K, held it at 3200 K for 4.5 ps, cooled it to 1400 K in 9 ps and then to 100 K, and relaxed it. r²SCAN at 500 eV (PAW, Γ point, dipole correction) then relaxed it for up to 12 steps, towards 0.12 eV/Å. Atoms tagged 0 stayed where the potentials put them, and those tagged 2 moved as one body. The undoped stacks' and crystalline oxides' values were calculated beforehand in the DFT code, with the same PAW files. A threshold shift is the vacuum step of a blank, which is the same stack with a layer of HfO₂, less this stack's.", "check_against_measurements": "This method missed its check: for six elements, differences between mean shifts were 0.32 V off, where 0.25 was allowed and predicting no change gives 0.44. That supports a large change's direction, and not its size. The other quantities are unchecked. No measured shift was compared for Ce. No measured shift was compared for Zr.", "limits": "There is no silicon channel, gate metal or fixed charge, and the layer was put at the interface by hand. The potentials have no explicit long-range electrostatics. PET-MAD's energies favour large dipoles more than r²SCAN's do, so it probably exaggerates differences between layers. The slab's free faces can set its gap. The melt's height is fixed by an assumed volume for each oxide, which the added thickness mostly repeats.", "note": "This is one small glass. Its step scatters from glass to glass by 0.6 to 1.2 V, depending on the layer, so only the mean of many is a prediction. A state's shares are as the DFT code divides it among the atoms, and another division would give other shares.", "zero_of_the_shifts": "The blank only adds HfO₂ to HfO₂, which should shift nothing, yet its vacuum step lies 0.26 ± 0.05 V from that of the stack with no layer, for an unknown cause. So the zero of these shifts is unsure by about that much, and those from the blank were mostly more negative than the measured ones.", "threshold_shift_of_all_cells_V": {"mean": -0.289, "standard_error": 0.06, "cells": 124, "mean_from_the_stack_with_no_layer": -0.02}, "r2SCAN": {"vacuum_step_hafnia_less_silica_eV": -1.489, "slab_gap_eV": 1.428, "highest_filled_state_shares": {"Si": 0.0, "O": 0.94, "Hf": 0.04, "Zr": 0.0, "Ce": 0.01}, "lowest_empty_state_shares": {"Si": 0.0, "O": 0.04, "Hf": 0.0, "Zr": 0.0, "Ce": 0.96}, "threshold_shift_V": -0.364, "largest_force_left_eV_per_angstrom": 0.111, "dopants": {"Ce": {"effective_coordination_number": 5.21, "oxygen_bond_angstrom": 2.245, "share_of_its_oxygens_on_Si": 0.25, "share_of_its_oxygens_on_Hf": 0.92}, "Zr": {"effective_coordination_number": 5.11, "oxygen_bond_angstrom": 2.07, "share_of_its_oxygens_on_Si": 0.32, "share_of_its_oxygens_on_Hf": 0.55}}, "Si_O_Si_bridges": 41, "oxygens_on_one_Si": 14, "O_O_bonds": 0}, "structure_from_the_learned_potentials": {"cell_angstrom": [10.5, 10.5, 29.0], "elements": "Si Si Si O O O O O Si O O O O O O O O O Si O Si O O O Si O O O O O Si O Si O O Si Si O Si Si Si O O O Si O O O Si O O Si O Si Si O O O O O O O O Si O O O Si Si O Si Si Hf O O Hf Hf O Hf O O O O O O Hf O Hf O Hf Hf O O Hf Hf O O O O Hf O O Hf O O O O Hf Hf Hf O Hf O O O O O Hf O O O O O Hf O Hf Hf O Hf O O O Hf O Hf O O O O O Hf O O O O O O O O O Zr O O O O O Zr O Zr O O O O Ce Ce Zr Zr Zr", "tags": "101000110010010110110100101010110101100011110110011011010001100101011000122122212221121222221212122211121121112211112121112121221111222221211121111111111111111111111111", "positions_angstrom": [[4.724, 8.721, 10.93], [5.356, 6.507, 5.783], [5.624, 1.489, 9.095], [4.18, 5.397, 5.622], [1.628, 4.806, 5.551], [1.114, 8.47, 7.717], [6.854, 3.885, 11.993], [5.565, 1.946, 13.231], [8.049, 5.33, 5.995], [6.78, 2.412, 8.448], [0.896, 1.844, 13.006], [6.089, 2.103, 5.931], [2.906, 4.525, 7.847], [4.126, 5.508, 13.195], [0.042, 10.028, 5.919], [9.154, 2.96, 13.364], [4.13, 7.656, 11.968], [6.75, 5.894, 5.19], [2.774, 5.635, 9.09], [5.758, 9.639, 11.752], [1.043, 8.726, 6.125], [5.492, 7.936, 9.72], [2.514, 9.02, 5.566], [9.442, 9.755, 8.251], [0.643, 1.821, 9.421], [4.476, 9.098, 7.47], [3.52, 9.494, 10.178], [7.927, 3.803, 6.504], [2.169, 10.111, 12.268], [8.487, 1.21, 6.7], [0.287, 4.582, 10.127], [1.918, 0.982, 9.925], [0.017, 8.71, 8.875], [0.106, 4.163, 11.688], [3.513, 2.834, 5.91], [2.569, 3.71, 15.438], [10.272, 2.613, 12.171], [0.571, 7.324, 5.465], [4.574, 1.642, 6.283], [4.758, 7.742, 8.303], [6.202, 2.418, 11.825], [10.062, 1.811, 10.711], [6.405, 0.09, 9.478], [5.202, 2.216, 10.505], [0.358, 5.767, 5.904], [1.0, 3.379, 9.33], [0.808, 9.16, 10.207], [5.62, 6.753, 7.366], [9.351, 6.058, 8.43], [1.283, 5.808, 9.762], [9.282, 4.915, 9.574], [4.083, 9.208, 5.889], [3.545, 5.443, 10.555], [1.337, 7.397, 13.877], [9.804, 0.37, 7.123], [9.604, 7.433, 9.22], [4.896, 7.964, 5.164], [0.142, 5.61, 7.525], [4.504, 1.344, 7.887], [8.298, 9.4, 11.303], [8.887, 4.836, 15.343], [0.369, 1.413, 7.827], [4.37, 0.25, 5.465], [3.345, 6.221, 11.989], [9.456, 5.36, 5.168], [0.349, 8.699, 13.465], [3.315, 7.041, 8.47], [2.089, 10.064, 10.683], [7.032, 10.344, 10.985], [8.207, 6.273, 7.316], [3.06, 4.377, 6.223], [7.349, 2.369, 6.912], [3.298, 9.286, 16.099], [9.878, 5.156, 23.78], [6.381, 7.963, 23.835], [4.745, 1.906, 14.965], [1.132, 9.114, 23.404], [9.88, 10.406, 23.781], [8.129, 3.863, 23.409], [4.707, 1.802, 18.316], [1.13, 7.644, 22.014], [1.128, 5.12, 21.822], [2.879, 5.156, 23.775], [0.984, 3.721, 15.287], [5.872, 3.15, 16.22], [2.88, 1.28, 22.305], [0.467, 1.693, 17.376], [8.132, 9.113, 23.408], [6.377, 2.713, 23.836], [6.379, 1.277, 22.31], [1.129, 3.864, 23.403], [8.127, 2.392, 22.022], [6.23, 1.258, 20.14], [2.881, 6.53, 22.305], [6.778, 1.789, 17.631], [4.638, 10.369, 21.823], [1.145, 7.458, 17.572], [2.881, 7.966, 23.831], [4.635, 5.12, 21.824], [4.63, 3.864, 23.406], [3.058, 1.211, 20.158], [5.978, 9.207, 18.299], [0.677, 4.673, 19.832], [8.13, 7.643, 22.019], [9.841, 6.204, 20.187], [6.159, 6.58, 16.94], [8.129, 5.117, 21.825], [2.586, 5.784, 17.848], [7.19, 4.724, 16.53], [2.035, 8.49, 19.062], [4.632, 7.644, 22.017], [9.878, 1.278, 22.308], [9.576, 3.601, 19.872], [10.02, 0.754, 15.077], [3.566, 7.592, 17.489], [4.402, 5.374, 18.71], [8.129, 10.368, 21.826], [8.164, 5.054, 19.706], [6.379, 5.154, 23.782], [0.594, 9.843, 18.861], [9.07, 8.342, 16.772], [5.996, 0.575, 16.134], [1.128, 10.369, 21.821], [10.055, 6.52, 16.704], [9.883, 7.965, 23.831], [5.347, 7.299, 18.716], [4.633, 9.114, 23.406], [1.128, 2.393, 22.014], [2.287, 1.71, 18.199], [8.497, 5.701, 17.824], [6.546, 6.418, 20.111], [3.941, 8.604, 19.814], [6.381, 6.527, 22.309], [4.63, 2.394, 22.016], [9.879, 6.529, 22.307], [6.38, 10.404, 23.784], [2.881, 10.406, 23.774], [2.18, 6.5, 19.812], [2.878, 2.716, 23.829], [8.318, 2.886, 16.868], [4.695, 0.014, 19.601], [2.413, 3.626, 19.129], [9.88, 2.715, 23.833], [3.105, 10.236, 17.942], [0.398, 6.589, 14.894], [7.716, 8.914, 14.459], [3.426, 3.206, 14.206], [3.114, 5.177, 15.966], [7.38, 1.308, 11.57], [8.164, 0.246, 17.403], [8.046, 4.793, 13.318], [0.663, 5.057, 17.8], [3.014, 2.59, 16.565], [1.822, 6.582, 12.532], [1.294, 9.675, 15.916], [8.566, 6.55, 12.642], [10.174, 10.175, 17.11], [6.538, 5.27, 14.602], [7.027, 9.248, 16.369], [5.155, 8.641, 15.495], [3.3, 0.384, 14.833], [2.719, 7.892, 14.622], [6.74, 3.772, 18.75], [4.727, 3.495, 19.745], [4.777, 6.568, 14.874], [1.344, 0.163, 13.992], [8.833, 8.445, 12.966], [9.847, 2.686, 15.558]]}, "structure_after_r2SCAN": {"cell_angstrom": [10.5, 10.5, 29.0], "elements": "Si Si Si O O O O O Si O O O O O O O O O Si O Si O O O Si O O O O O Si O Si O O Si Si O Si Si Si O O O Si O O O Si O O Si O Si Si O O O O O O O O Si O O O Si Si O Si Si Hf O O Hf Hf O Hf O O O O O O Hf O Hf O Hf Hf O O Hf Hf O O O O Hf O O Hf O O O O Hf Hf Hf O Hf O O O O O Hf O O O O O Hf O Hf Hf O Hf O O O Hf O Hf O O O O O Hf O O O O O O O O O Zr O O O O O Zr O Zr O O O O Ce Ce Zr Zr Zr", "tags": "101000110010010110110100101010110101100011110110011011010001100101011000122122212221121222221212122211121121112211112121112121221111222221211121111111111111111111111111", "positions_angstrom": [[4.751, 8.607, 10.913], [5.356, 6.507, 5.783], [5.643, 1.436, 9.059], [4.18, 5.397, 5.622], [1.628, 4.806, 5.551], [1.114, 8.47, 7.717], [7.0, 3.765, 11.785], [5.772, 1.864, 13.166], [8.049, 5.33, 5.995], [6.78, 2.412, 8.448], [0.915, 1.619, 12.877], [6.089, 2.103, 5.931], [2.906, 4.525, 7.847], [4.132, 5.207, 13.002], [0.042, 10.028, 5.919], [9.133, 2.662, 13.239], [4.163, 7.505, 11.922], [6.75, 5.894, 5.19], [2.772, 5.623, 9.056], [5.79, 9.558, 11.689], [1.043, 8.726, 6.125], [5.54, 7.855, 9.703], [2.514, 9.02, 5.566], [9.442, 9.755, 8.251], [0.712, 1.769, 9.388], [4.476, 9.098, 7.47], [3.579, 9.378, 10.095], [7.927, 3.803, 6.504], [2.298, 9.953, 12.16], [8.487, 1.21, 6.7], [0.294, 4.532, 10.127], [2.003, 0.922, 9.852], [0.017, 8.71, 8.875], [0.027, 4.024, 11.671], [3.513, 2.834, 5.91], [2.503, 3.23, 15.25], [10.283, 2.416, 12.084], [0.571, 7.324, 5.465], [4.574, 1.642, 6.283], [4.758, 7.742, 8.303], [6.318, 2.303, 11.719], [10.091, 1.669, 10.612], [6.402, 0.008, 9.366], [5.223, 2.098, 10.493], [0.358, 5.767, 5.904], [1.047, 3.333, 9.363], [0.826, 9.14, 10.194], [5.62, 6.753, 7.366], [9.351, 6.058, 8.43], [1.295, 5.762, 9.775], [9.302, 4.894, 9.56], [4.083, 9.208, 5.889], [3.614, 5.333, 10.433], [1.347, 7.132, 13.724], [9.804, 0.37, 7.123], [9.618, 7.424, 9.224], [4.896, 7.964, 5.164], [0.142, 5.61, 7.525], [4.504, 1.344, 7.887], [8.312, 9.247, 11.108], [8.936, 4.517, 15.183], [0.369, 1.413, 7.827], [4.37, 0.25, 5.465], [3.392, 6.063, 11.868], [9.456, 5.36, 5.168], [0.435, 8.479, 13.316], [3.315, 7.041, 8.47], [2.166, 9.99, 10.582], [7.053, 10.218, 10.851], [8.207, 6.273, 7.316], [3.06, 4.377, 6.223], [7.349, 2.369, 6.912], [3.449, 8.946, 15.834], [9.812, 4.618, 23.478], [6.315, 7.424, 23.534], [4.776, 1.568, 14.774], [1.065, 8.576, 23.103], [9.814, 9.868, 23.48], [8.062, 3.325, 23.107], [4.63, 1.391, 18.103], [1.064, 7.106, 21.712], [1.062, 4.581, 21.52], [2.812, 4.618, 23.474], [0.933, 3.367, 15.05], [5.748, 2.806, 16.081], [2.814, 0.742, 22.004], [0.3, 1.37, 17.095], [8.066, 8.575, 23.107], [6.31, 2.175, 23.535], [6.313, 0.739, 22.009], [1.063, 3.326, 23.102], [8.061, 1.854, 21.721], [6.257, 0.709, 19.778], [2.814, 5.992, 22.004], [6.733, 1.384, 17.514], [4.572, 9.831, 21.522], [1.002, 7.133, 17.381], [2.814, 7.428, 23.53], [4.569, 4.582, 21.522], [4.564, 3.325, 23.104], [2.997, 0.663, 19.889], [5.954, 8.684, 18.041], [0.587, 4.164, 19.53], [8.064, 7.105, 21.718], [9.771, 5.704, 19.904], [5.956, 5.962, 16.748], [8.063, 4.578, 21.524], [2.466, 5.443, 17.594], [7.153, 4.295, 16.266], [2.006, 8.136, 18.789], [4.566, 7.106, 21.716], [9.811, 0.739, 22.007], [9.484, 3.114, 19.524], [9.999, 0.362, 14.857], [3.48, 7.178, 17.212], [4.23, 4.935, 18.512], [8.063, 9.829, 21.524], [8.081, 4.591, 19.43], [6.313, 4.616, 23.481], [0.78, 9.741, 18.495], [9.023, 7.981, 16.499], [5.891, 0.184, 16.01], [1.062, 9.831, 21.52], [9.951, 6.122, 16.455], [9.817, 7.427, 23.53], [5.254, 6.823, 18.492], [4.567, 8.576, 23.105], [1.061, 1.854, 21.713], [2.111, 1.122, 17.979], [8.381, 5.331, 17.578], [6.463, 5.928, 19.839], [3.891, 8.112, 19.551], [6.315, 5.989, 22.008], [4.564, 1.856, 21.715], [9.813, 5.99, 22.006], [6.314, 9.866, 23.483], [2.815, 9.868, 23.473], [2.11, 6.073, 19.548], [2.812, 2.178, 23.528], [8.203, 2.492, 16.606], [4.672, -0.483, 19.321], [2.27, 3.051, 18.893], [9.814, 2.177, 23.532], [3.211, 9.778, 17.699], [0.377, 6.296, 14.683], [7.762, 8.814, 14.232], [3.386, 2.787, 14.008], [3.087, 4.668, 15.812], [7.46, 1.17, 11.423], [8.148, -0.118, 17.187], [8.196, 4.602, 13.128], [0.572, 4.677, 17.525], [2.848, 2.022, 16.314], [1.852, 6.36, 12.373], [1.422, 9.444, 15.742], [8.629, 6.424, 12.527], [10.157, 9.806, 16.77], [6.605, 4.945, 14.372], [7.037, 8.929, 16.129], [5.249, 8.148, 15.271], [3.444, -0.021, 14.543], [2.741, 7.518, 14.501], [6.642, 3.3, 18.585], [4.557, 3.046, 19.457], [4.731, 6.061, 14.784], [1.429, -0.066, 13.84], [8.896, 8.32, 12.769], [9.82, 2.312, 15.4]]}, "run_times": ["melt and quench of 2 cells with the learned potential PET-MAD, 64 runs (168 atoms): 2,177 to 7,781 s each on 4 vCPUs (AMD EPYC, Intel Xeon).", "r²SCAN relaxation, 128 runs (168 atoms): 385 to 3,536 s each on 16 vCPUs (AMD EPYC, Intel Xeon).", "HSE06 single point, 4 runs (168 atoms): 550 to 2,776 s each on 16 vCPUs (AMD EPYC, Intel Xeon)."]}